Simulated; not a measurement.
{"formula": "Pt2AgIn", "space_group": "P4/mmm", "property": "plasma frequency and Fermi velocity", "method": {"name": "r²SCAN", "program": "The DFT code and BoltzTraP2 26.3.1", "known_error": "In our tests on 28 metals, its plasma frequencies missed the measured ones by 13% in the median and were mostly too high, most of all in the magnets Fe and FeSn, at 1.7 and 2.6 times the measured."}, "notes": ["BoltzTraP2 interpolated the bands from 1794 irreducible k-points. The sums over the Fermi surface are at 300 K, without spin–orbit coupling. The plasma frequency is Drude's, unscreened. All electrons are taken to have one mean free path λ, which isn't calculated. Correlations that make electrons heavier are left out."], "values": {"plasma_frequency_eV": 4.63, "rms_fermi_velocity_1e5_m_per_s": 7.47, "resistivity_times_mean_free_path_1e-16_ohm_m2": 18.2, "lowest_plasma_frequency_eV": 4.14, "highest_plasma_frequency_eV": 5.48, "resistivity_times_mean_free_path_along_best_axis_1e-16_ohm_m2": 13.9, "resistivity_times_mean_free_path_along_worst_axis_1e-16_ohm_m2": 21.4}, "structure": {"cell": {"a": 4.141, "c": 3.889}, "sites": [["Pt", "2e", 0, 0.5, 0.5], ["Ag", "1a", 0, 0, 0], ["In", "1c", 0.5, 0.5, 0]], "relaxed_in": "r²SCAN", "starting_structure": "a calculated one, made by putting other elements into a structure from the Materials Project or the Crystallography Open Database and relaxing it with the learned potential PET-OMat"}, "ground_state": {"method": "r²SCAN", "program": "dft", "energy_above_hull_meV_per_atom": 22, "magnetic_order": "none"}, "notes_on_the_results": {"notes": ["The plasma frequency is 4.14 eV in the ab plane and 5.48 along c, with a root mean square of 4.63. On their own k-mesh, these sums have 0.25 states per eV and atom at the Fermi level.", "The resistivity times λ is 21.4 × 10⁻¹⁶ Ω m² in the ab plane and 13.9 along c, with a harmonic mean of 18.2."]}, "run_times": {"this_property": ["r²SCAN single point with band energies, 6 runs (4 atoms, 640 k-points): from 10 s (bands at 115 k-points) to 16 s (bands at 693 k-points) on 4 vCPUs (AMD EPYC), summing to 73 s.", "r²SCAN single point with band energies (4 atoms, 640 k-points, bands at 1,794 k-points): 10 s on 16 vCPUs (AMD EPYC).", "BoltzTraP2, band interpolation and Boltzmann transport, 4 runs (4 atoms, 4 bands): from 7 s (115 irreducible k-points) to 30 s (1,794 irreducible k-points) on 4 vCPUs (AMD EPYC), summing to 55 s.", "Together these used 11 vCPU-minutes."]}}